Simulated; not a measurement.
{"formula": "Ac(CN2)F", "space_group": "P2_1/m", "property": "electric field gradients and quadrupole couplings", "method": {"name": "r²SCAN", "program": "dft", "known_error": "In our tests on 74 crystals, 83 quadrupole couplings of various elements lay typically 10% from the measured ones, and within 25% four times in five, though small ones can be far off."}, "notes": ["The gradients are for atoms at rest. Vzz is the tensor's principal value of largest size. A coupling is the size of eQVzz/h, for the isotope's tabulated quadrupole moment Q (Stone, IAEA, INDC(NDS)-0833, 2021). A site's number counts its element's sites in the structure's order.", "We haven't compared a gradient at Ac with measurement, so the known error doesn't cover it.", "The values leave out spin–orbit coupling.", "The remaining notes are on the crystal's structure and ground state.", "The gap in r²SCAN is typically 20 to 30% too narrow, by our tests."], "values": {"sites": {"Ac": {"Vzz_1e21_V_per_m2": 28.4, "asymmetry": 0.05}, "C": {"Vzz_1e21_V_per_m2": -4.13, "asymmetry": 0.01}, "N1": {"Vzz_1e21_V_per_m2": 1.34, "asymmetry": 0.51, "Vzz_axis": "at 12° to its shortest bond (to C)", "isotope": "14N", "quadrupole_coupling_size_MHz": 0.664, "highest_NQR_line_MHz": 0.583}, "N2": {"Vzz_1e21_V_per_m2": 1.47, "asymmetry": 0.47, "Vzz_axis": "at 15° to its shortest bond (to C)", "isotope": "14N", "quadrupole_coupling_size_MHz": 0.726, "highest_NQR_line_MHz": 0.63}, "F": {"Vzz_1e21_V_per_m2": -1.96, "asymmetry": 0.7}}}, "structure": {"cell": {"a": 5.453, "b": 4.159, "c": 6.683, "beta": 104.74}, "sites": [["Ac", "2e", 0.1883, 0.25, 0.2978], ["C", "2e", 0.3336, 0.25, 0.8151], ["N", "2e", 0.1514, 0.25, 0.8919], ["N", "2e", 0.5066, 0.25, 0.7283], ["F", "2e", 0.8346, 0.25, 0.4735]], "relaxed_in": "r²SCAN", "starting_structure": "a calculated one from the Alexandria database"}, "ground_state": {"method": "r²SCAN", "program": "dft", "energy_above_hull_meV_per_atom": 7, "magnetic_order": "none"}, "notes_on_the_results": {"notes": ["By Löwdin's projections, N1's p orbital along the axis of Vzz holds 1.31 electrons, and the two across it 1.38 each on average; N2's p orbital along the axis of Vzz holds 1.31 electrons, and the two across it 1.38 each on average. These counts move charge from anions to cations, so they compare only between sites with like neighbours, and to about 0.03 electron. In our tests an imbalance of under 0.2 electron followed the gradient poorly.", "The remaining notes are on the crystal's structure and ground state.", "The crystal lies 7 meV per atom above another structure of this formula, one built by analogy with a form of LaCN₂F, in space group Cmcm."]}, "run_times": {"this_property": ["r²SCAN single point with electric field gradients (10 atoms, 240 k-points): 24 s on 4 vCPUs (Intel Xeon).", "r²SCAN single point (10 atoms, 240 k-points): 44 s on 4 vCPUs (Intel Xeon).", "Together these used 4.5 vCPU-minutes."]}}